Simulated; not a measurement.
{"property": "energy of a planar fault", "host": "BAs", "host_structure": "zinc-blende", "fault": "intrinsic stacking fault on (1 1 1)", "condition": "+2% of biaxial strain", "series": ["The intrinsic stacking fault on (1 1 1) in zinc-blende BAs, by biaxial strain"], "definition": "The energy is the excess over the perfect crystal, for each unit of the fault's area. The strain lies in the fault's plane, and the crystal is free along the normal.", "method": "r²SCAN, with plane waves and PAW, in a periodic cell of 34 atoms with no vacuum, and one fault in its 47 Å. The stacking defines the structure, so none was searched for. The atoms and the cell relaxed along the normal, keeping the threefold symmetry. The plane waves faded out smoothly about a cutoff of 390 eV, with Gaussian smearing of 0.01 eV, and energies are taken to zero width. It was relaxed on 8×8×1 k-points, and its energy is on 13×13×1. The DFT code's search for lower electronic states ran on each final structure, and included magnetic ones. HSE06, PBEsol and LDA repeated it as single points on r²SCAN's structures, at 300, 300 and 300 eV. The structures were scaled by 0.997 for PBEsol and 0.989 for LDA, which brings the pure host to that functional's own volume. HSE06 took the coarser mesh, and its energies add r²SCAN's change from that to the finer one. TASK gave band edges alone. There is no spin–orbit coupling, and no vibration or temperature. Neighbours are listed out to 2.53 Å, or to 1.22 times the nearest one's distance if that is more.", "known_errors": "Against measured intrinsic, I2 and single Shockley faults in 20 semiconductors, the median error was 10% (6 mJ/m²) in r²SCAN, 11% in HSE06, 18% in PBEsol and 29% in LDA. r²SCAN missed by a factor of 1.7 to 4.6 in ZnO, where it was low, and in GaN, InN, BeO, ZnS and ZnSe, where it was high. Other stackings' energies weren't checked. Cells half as long again moved 14 faults' energies by 1.2 mJ/m² (0.5%) on average, and at most by 9 (2.5%). The effect of strain or of carriers hasn't been checked against measurements.", "fault_energy_mJ_per_m2": {"r2SCAN": 102, "HSE06": 95.9, "PBEsol": 73.7, "LDA": 76.0}, "agreement": "The methods agree on the sign. They span 28.3, or 33% of their mean size.", "band_edges": {"about": "These are one-electron levels of the repeated cell, with no exciton. Each shift is from the perfect crystal's edge, aligned by the atoms' potentials midway between faults, and a narrowing over the gap means that the bands overlap. r²SCAN looked for the edges at the crystal's valleys and along lines of the plane's zone, and the other functionals took its best k-points, which are in the cell's first two reciprocal vectors. A share is a level's within 4 Å of a fault's middle, where 18% of the atoms lie. A level that the fault binds weakly or repels depends on the faults' spacing, and on the field that their steps of potential leave between them. A shift away from the gap comes from the repetition, and a lone fault has none. Against 12 measured falls of an exciton's energy at stacking faults, HSE06's narrowing had a median error of 23% (0.03 eV). It was within 15% for six of seven faults in 4H-SiC and 78% too large for the (4,1) fault, and 31 to 52% too small in GaN, ZnO and GaAs. Other boundaries' levels weren't checked. Cells half as long again moved five narrowings by 0.02 eV (14%) on average, and more than doubled 3C-SiC's, which is polar.", "HSE06": {"perfect_gap_eV": 1.75, "narrowing_eV": -0.027, "last_filled_level": {"shift_eV": -0.014, "share_near_a_fault": 0.16, "k_in_the_plane": [0.0, 0.0]}, "first_empty_level": {"shift_eV": 0.012, "share_near_a_fault": 0.17, "k_in_the_plane": [0.4, 0.0]}}, "r2SCAN": {"perfect_gap_eV": 1.294, "narrowing_eV": -0.023, "last_filled_level": {"shift_eV": -0.015, "share_near_a_fault": 0.16, "k_in_the_plane": [0.0, 0.0]}, "first_empty_level": {"shift_eV": 0.008, "share_near_a_fault": 0.2, "k_in_the_plane": [0.4, 0.0]}}, "TASK": {"perfect_gap_eV": 1.517, "narrowing_eV": -0.031, "last_filled_level": {"shift_eV": -0.017, "share_near_a_fault": 0.16, "k_in_the_plane": [0.0, 0.0]}, "first_empty_level": {"shift_eV": 0.014, "share_near_a_fault": 0.16, "k_in_the_plane": [0.4, 0.0]}}, "agreement_on_the_narrowing": "The methods agree on the sign. They span 0.008, or 30% of their mean size."}, "rise_in_an_electron's_potential_energy_across_the_fault_towards_the_cation_face_eV": {"r2SCAN": -0.073, "HSE06": -0.08, "PBEsol": -0.075, "LDA": -0.076}, "at_the_fault_r2SCAN": {"energy_for_each_cell_of_the_plane_meV": 65.6, "area_of_that_cell_ang2": 10.31, "on_the_coarser_mesh_mJ_per_m2": 103, "expansion_along_the_normal_ang": 0.057, "layers_by_cubic_or_hexagonal_stacking": "cccccccchhccccccc", "nearest_inequivalent_atoms": [{"element": "B", "height_ang": -5.19, "stacking": "cubic", "neighbours_ang": "1 As at 2.072, 3 As at 2.105", "bader_charge_e": 0.2}, {"element": "As", "height_ang": -3.12, "stacking": "cubic", "neighbours_ang": "1 B at 2.072, 3 B at 2.106", "bader_charge_e": -0.19}, {"element": "B", "height_ang": -2.44, "stacking": "hexagonal", "neighbours_ang": "1 As at 2.096, 3 As at 2.106", "bader_charge_e": 0.19}, {"element": "As", "height_ang": -0.34, "stacking": "hexagonal", "neighbours_ang": "1 B at 2.096, 3 B at 2.108", "bader_charge_e": -0.2}, {"element": "B", "height_ang": 0.35, "stacking": "hexagonal", "neighbours_ang": "1 As at 2.094, 3 As at 2.108", "bader_charge_e": 0.19}, {"element": "As", "height_ang": 2.44, "stacking": "hexagonal", "neighbours_ang": "1 B at 2.094, 3 B at 2.107", "bader_charge_e": -0.2}, {"element": "B", "height_ang": 3.12, "stacking": "cubic", "neighbours_ang": "1 As at 2.070, 3 As at 2.107", "bader_charge_e": 0.2}, {"element": "As", "height_ang": 5.19, "stacking": "cubic", "neighbours_ang": "1 B at 2.070, 3 B at 2.104", "bader_charge_e": -0.2}]}, "perfect_crystal_r2SCAN": {"space_group": "F-43m (216)", "unstrained_cell_to_which_the_indices_refer": {"a_ang": 4.785, "b_ang": 4.785, "c_ang": 4.785, "alpha": 90.0, "beta": 90.0, "gamma": 90.0}, "bulk_modulus_at_fixed_shape_and_sites_GPa": 141, "unstrained_gap_eV": 1.38, "stress_xx_yy_zz_GPa_tension_positive": [6.9, 6.9, 0.0], "atoms": [{"element": "As", "neighbours_ang": "1 B at 2.073, 3 B at 2.105", "bader_charge_e": -0.2}, {"element": "B", "neighbours_ang": "1 As at 2.073, 3 As at 2.105", "bader_charge_e": 0.2}]}, "structure_r2SCAN": {"space_group": "P3m1 (156)", "cell_ang": [[3.451, 0.0, 0.0], [1.725, 2.989, 0.0], [0.0, 0.0, 46.834]], "atoms_ang": ["B 0.000 0.000 -0.027", "As 0.000 0.000 2.046", "B 3.451 1.992 2.724", "As 3.451 1.992 4.798", "B 1.725 0.996 5.476", "As 1.725 0.996 7.550", "B 0.000 0.000 8.228", "As 0.000 0.000 10.301", "B 3.451 1.992 10.979", "As 3.451 1.992 13.053", "B 1.725 0.996 13.731", "As 1.725 0.996 15.804", "B 0.000 0.000 16.482", "As 0.000 0.000 18.555", "B 3.451 1.992 19.233", "As 3.451 1.992 21.305", "B 1.725 0.996 21.987", "As 1.725 0.996 24.083", "B 3.451 1.992 24.771", "As 3.451 1.992 26.865", "B 1.725 0.996 27.550", "As 1.725 0.996 29.621", "B 0.000 0.000 30.298", "As 0.000 0.000 32.372", "B 3.451 1.992 33.050", "As 3.451 1.992 35.123", "B 1.725 0.996 35.801", "As 1.725 0.996 37.875", "B 0.000 0.000 38.553", "As 0.000 0.000 40.626", "B 3.451 1.992 41.304", "As 3.451 1.992 43.378", "B 1.725 0.996 44.056", "As 1.725 0.996 46.129"]}, "run_times": ["r²SCAN relaxation of the perfect crystal, in the DFT code (2 atoms): 7 s on 8 vCPUs (AMD EPYC).", "r²SCAN relaxation of a fault, with single points of it and of the perfect crystal, in the DFT code (34 atoms): 166 s on 16 vCPUs (Intel Xeon 6975P-C).", "HSE06 single points on r²SCAN's structures, in the DFT code (34 atoms): 391 s on 16 vCPUs (Intel Xeon 6975P-C).", "PBEsol search for the perfect crystal's volume, in the DFT code (2 atoms): 7 s on 8 vCPUs (AMD EPYC).", "PBEsol single points on r²SCAN's structures, in the DFT code (34 atoms): 62 s on 16 vCPUs (Intel Xeon 6975P-C).", "LDA search for the perfect crystal's volume, in the DFT code (2 atoms): 5 s on 8 vCPUs (Intel Xeon).", "LDA single points on r²SCAN's structures, in the DFT code (34 atoms): 62 s on 16 vCPUs (Intel Xeon 6975P-C).", "TASK single points on r²SCAN's structures, in the DFT code (34 atoms): 167 s on 16 vCPUs (Intel Xeon 6975P-C)."]}